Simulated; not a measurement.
{"material": "amorphous SiO₂/largely crystalline HfO₂ with an oxide layer of U, at 3.6×10¹⁴ cations/cm²", "family": "thinner and thicker dipole layers between amorphous silica and largely crystalline hafnia", "design": {"dopant": "U", "codopant": null, "share": 50, "cations": 4}, "added_cations_1e14_per_cm2": {"U": 3.63}, "method": "Learned potentials made this structure. NEP89 quenched the two films, and PET-MAD relaxed them, and then, with every mass set to 25 u, melted the middle of the stack at 5000 K, held it at 3200 K for 4.5 ps, cooled it to 1400 K in 9 ps and then to 100 K, and relaxed it. r²SCAN at 500 eV (PAW, Γ point, dipole correction) then relaxed it for up to 12 steps, towards 0.12 eV/Å. Atoms tagged 0 stayed where the potentials put them, and those tagged 2 moved as one body. The undoped stacks' and crystalline oxides' values were calculated beforehand in the DFT code, with the same PAW files. A threshold shift is the vacuum step of a blank, which is the same stack with a layer of HfO₂, less this stack's. The blank's layer has as many cations as this one. What HSE06 adds to the blank is taken from a blank with eight. No cell was tested for whether bonds still join the silica to the hafnia.", "check_against_measurements": "At this dose the method failed its check. With La, Al and Y, mean shifts from the blank were 0.165 V off, where predicting no shift gives 0.166, though the three came out in the measured order. From the stack with no layer, which wasn't the check's zero, they were 0.05 V off. The measured values were interpolated or scaled from other doses, and the other elements and quantities are unchecked at this one. No measured shift was compared for U.", "limits": "There is no silicon channel, gate metal or fixed charge, and the layer was put at the interface by hand. The potentials have no explicit long-range electrostatics. PET-MAD's energies favour large dipoles more than r²SCAN's do, so it probably exaggerates differences between layers. The slab's free faces can set its gap. The melt's height is fixed by an assumed volume for each oxide, which the added thickness mostly repeats.", "note": "This is one small glass. Its step scatters from glass to glass by 0.6 to 1.2 V, depending on the layer, so only the mean of many is a prediction. A state's shares are as the DFT code divides it among the atoms, and another division would give other shares.", "zero_of_the_shifts": "The blank only adds HfO₂ to HfO₂, which should shift nothing, yet its vacuum step lies 0.21 ± 0.05 V from that of the stack with no layer, for an unknown cause. So the zero of these shifts is unsure by about that much, and those from the blank were mostly more negative than the measured ones.", "threshold_shift_of_all_cells_V": {"mean": -0.295, "standard_error": 0.068, "cells": 122, "mean_from_the_stack_with_no_layer": -0.094}, "r2SCAN": {"vacuum_step_hafnia_less_silica_eV": -1.967, "slab_gap_eV": 1.852, "highest_filled_state_shares": {"Si": 0.0, "O": 0.87, "Hf": 0.02, "U": 0.11}, "lowest_empty_state_shares": {"Si": 0.0, "O": 0.09, "Hf": 0.0, "U": 0.91}, "threshold_shift_V": -0.197, "largest_force_left_eV_per_angstrom": 0.093, "dopants": {"U": {"effective_coordination_number": 4.27, "oxygen_bond_angstrom": 2.009, "share_of_its_oxygens_on_Si": 0.26, "share_of_its_oxygens_on_Hf": 0.63}}, "Si_O_Si_bridges": 44, "oxygens_on_one_Si": 8, "O_O_bonds": 0}, "structure_from_the_learned_potentials": {"cell_angstrom": [10.5, 10.5, 28.0], "elements": "Si Si O O Si O Si O O O O O Si O O O Si O O O O Si O O Si O O O O O Si O O O O O O Si O O Si O O O Si O O O O O O Si O Si O O O Si O Si Si O Si Si Si Si Si O Si O Si O O O O Hf O Hf O O Hf O O Hf Hf Hf O Hf Hf O Hf O O O O O O O O Hf Hf O O O Hf Hf O Hf O O O O O Hf O O Hf Hf O O O Hf O O O O O Hf O O O Hf Hf O O O O Hf Hf Hf O O O O O O O O U O U U O O O O O O U O", "tags": "1110110010101001010011110011100110001110111001110010000001111010000001102221222211111211211112222121222122122211211222111121112111222122112121211111111111111111", "positions_angstrom": [[8.426, 8.634, 10.798], [10.147, 4.575, 11.24], [9.19, 7.563, 9.83], [8.092, 8.083, 7.494], [0.21, 2.858, 8.814], [9.026, 8.292, 12.236], [3.524, 4.917, 7.519], [3.116, 3.634, 6.575], [2.366, 9.792, 10.381], [4.098, 6.416, 5.028], [4.3, 2.746, 11.074], [0.769, 2.7, 5.598], [2.012, 10.322, 11.892], [2.774, 8.664, 5.997], [2.64, 6.227, 7.16], [7.518, 1.602, 9.538], [5.498, 5.743, 5.66], [0.338, 4.172, 9.784], [1.29, 6.825, 5.072], [4.812, 10.078, 5.592], [4.498, 8.255, 9.786], [4.787, 3.368, 9.663], [5.893, 9.15, 17.953], [4.805, 0.228, 10.432], [6.309, 0.128, 5.786], [5.06, 5.32, 7.166], [4.792, 7.315, 12.235], [1.709, 9.061, 12.905], [3.656, 4.405, 9.065], [6.863, 2.955, 7.229], [2.055, 2.389, 6.555], [5.045, 2.12, 8.661], [0.813, 2.381, 18.389], [10.346, 6.828, 7.413], [1.585, 2.335, 8.113], [8.13, 5.674, 8.507], [9.007, 9.495, 17.316], [8.789, 1.081, 10.365], [5.828, 1.319, 12.732], [6.619, 6.899, 5.604], [10.205, 1.806, 12.657], [8.925, 10.009, 10.177], [6.378, 6.373, 10.352], [3.594, 10.123, 8.027], [2.75, 7.057, 5.766], [10.454, 3.384, 12.307], [6.285, 4.003, 9.763], [6.821, 8.73, 10.963], [6.418, 1.572, 5.026], [9.166, 7.465, 5.172], [8.759, 1.478, 11.932], [3.431, 10.082, 6.42], [10.021, 4.987, 5.661], [7.791, 7.989, 5.886], [2.642, 0.963, 6.056], [6.151, 4.342, 5.052], [6.517, 0.387, 7.371], [5.051, 6.671, 13.723], [1.781, 7.34, 14.933], [3.814, 9.738, 9.607], [4.61, 1.253, 11.708], [9.66, 3.036, 7.582], [7.362, 5.191, 9.884], [9.029, 7.041, 8.333], [10.364, 6.546, 5.802], [6.956, 3.012, 5.596], [6.589, 1.735, 8.256], [8.534, 3.008, 5.199], [9.867, 3.431, 6.007], [8.539, 4.767, 10.942], [5.589, 7.672, 10.853], [7.341, 9.453, 5.333], [6.018, 7.398, 22.967], [8.41, 9.147, 20.96], [3.21, 0.398, 22.915], [7.779, 5.358, 15.159], [5.688, 2.148, 21.156], [9.827, 0.394, 21.445], [6.017, 0.398, 22.968], [3.16, 9.149, 20.958], [0.394, 9.215, 18.378], [9.517, 3.935, 19.313], [6.398, 5.358, 16.794], [5.595, 2.21, 18.362], [0.275, 3.823, 17.112], [7.161, 9.147, 22.545], [9.639, 7.831, 19.278], [8.821, 1.999, 18.78], [4.576, 7.398, 21.441], [3.57, 2.344, 17.324], [2.586, 1.902, 18.955], [10.237, 1.413, 14.203], [7.186, 7.129, 18.676], [5.688, 5.647, 21.155], [3.16, 2.149, 20.958], [0.768, 0.395, 22.971], [3.16, 5.651, 20.959], [4.723, 7.841, 14.827], [8.458, 3.899, 22.919], [8.028, 5.238, 18.656], [1.913, 5.645, 22.546], [6.017, 3.899, 22.969], [0.438, 9.146, 21.158], [3.729, 5.55, 17.112], [7.162, 5.647, 22.546], [1.913, 2.146, 22.546], [9.507, 6.023, 14.354], [7.162, 2.147, 22.546], [0.768, 3.896, 22.974], [3.208, 3.898, 22.914], [6.568, 6.163, 13.807], [4.44, 7.335, 19.312], [8.409, 2.149, 20.961], [3.666, 9.2, 18.824], [3.62, 8.472, 16.992], [3.209, 7.398, 22.917], [9.825, 7.396, 21.446], [4.576, 3.899, 21.441], [9.98, 8.866, 14.558], [9.367, 2.006, 16.849], [1.729, 3.879, 15.774], [2.776, 6.024, 18.872], [0.437, 5.646, 21.159], [7.548, 3.554, 14.446], [1.908, 7.826, 18.817], [9.055, 5.021, 16.934], [0.437, 2.146, 21.161], [6.468, 1.934, 14.548], [4.329, 3.623, 19.357], [0.946, 9.718, 16.475], [0.769, 7.396, 22.97], [1.914, 9.144, 22.545], [9.825, 3.895, 21.446], [7.175, 0.801, 18.756], [8.458, 7.398, 22.92], [8.459, 0.396, 22.918], [3.288, 0.651, 12.453], [7.847, 9.156, 18.86], [4.577, 0.399, 21.443], [9.473, 0.242, 15.649], [5.688, 9.149, 21.155], [9.735, 0.237, 19.38], [8.409, 5.65, 20.961], [7.3, 7.55, 15.963], [4.296, 2.728, 14.48], [4.108, 5.42, 14.228], [10.116, 1.682, 9.697], [0.772, 0.837, 11.897], [2.641, 8.999, 15.138], [5.915, 2.46, 16.454], [5.732, 7.36, 16.97], [3.832, 3.972, 15.78], [7.64, 0.452, 15.056], [2.015, 10.458, 18.871], [3.423, 0.088, 15.215], [4.441, 0.597, 19.296], [7.128, 3.47, 18.777], [1.25, 5.046, 18.292], [10.488, 7.451, 13.39], [0.264, 5.952, 11.899]]}, "structure_after_r2SCAN": {"cell_angstrom": [10.5, 10.5, 28.0], "elements": "Si Si O O Si O Si O O O O O Si O O O Si O O O O Si O O Si O O O O O Si O O O O O O Si O O Si O O O Si O O O O O O Si O Si O O O Si O Si Si O Si Si Si Si Si O Si O Si O O O O Hf O Hf O O Hf O O Hf Hf Hf O Hf Hf O Hf O O O O O O O O Hf Hf O O O Hf Hf O Hf O O O O O Hf O O Hf Hf O O O Hf O O O O O Hf O O O Hf Hf O O O O Hf Hf Hf O O O O O O O O U O U U O O O O O O U O", "tags": "1110110010101001010011110011100110001110111001110010000001111010000001102221222211111211211112222121222122122211211222111121112111222122112121211111111111111111", "positions_angstrom": [[8.475, 8.673, 10.776], [10.196, 4.643, 11.181], [9.206, 7.581, 9.822], [8.092, 8.083, 7.494], [0.222, 2.894, 8.796], [9.124, 8.371, 12.211], [3.524, 4.917, 7.519], [3.116, 3.634, 6.575], [2.433, 9.806, 10.358], [4.098, 6.416, 5.028], [4.319, 2.753, 11.069], [0.769, 2.7, 5.598], [2.086, 10.391, 11.833], [2.774, 8.664, 5.997], [2.64, 6.227, 7.16], [7.507, 1.607, 9.554], [5.498, 5.743, 5.66], [0.369, 4.232, 9.729], [1.29, 6.825, 5.072], [4.812, 10.078, 5.592], [4.57, 8.274, 9.732], [4.798, 3.387, 9.655], [6.054, 9.211, 17.767], [4.865, 0.236, 10.405], [6.309, 0.128, 5.786], [5.06, 5.32, 7.166], [4.83, 7.373, 12.189], [1.745, 9.137, 12.842], [3.662, 4.418, 9.071], [6.863, 2.955, 7.229], [2.055, 2.389, 6.555], [5.048, 2.136, 8.658], [0.986, 2.468, 18.257], [10.346, 6.828, 7.413], [1.585, 2.335, 8.113], [8.13, 5.674, 8.507], [9.184, 9.549, 17.182], [8.803, 1.117, 10.358], [5.93, 1.332, 12.653], [6.619, 6.899, 5.604], [10.31, 1.883, 12.581], [8.973, 10.048, 10.157], [6.416, 6.386, 10.359], [3.594, 10.123, 8.027], [2.75, 7.057, 5.766], [10.524, 3.466, 12.257], [6.297, 4.013, 9.789], [6.875, 8.749, 10.967], [6.418, 1.572, 5.026], [9.166, 7.465, 5.172], [8.839, 1.508, 11.934], [3.431, 10.082, 6.42], [10.021, 4.987, 5.661], [7.791, 7.989, 5.886], [2.642, 0.963, 6.056], [6.151, 4.342, 5.052], [6.517, 0.387, 7.371], [5.14, 6.695, 13.639], [1.904, 7.445, 14.826], [3.871, 9.748, 9.578], [4.677, 1.268, 11.67], [9.66, 3.036, 7.582], [7.382, 5.195, 9.883], [9.029, 7.041, 8.333], [10.364, 6.546, 5.802], [6.956, 3.012, 5.596], [6.589, 1.735, 8.256], [8.534, 3.008, 5.199], [9.867, 3.431, 6.007], [8.578, 4.799, 10.936], [5.643, 7.703, 10.812], [7.341, 9.453, 5.333], [6.169, 7.462, 22.824], [8.562, 9.211, 20.817], [3.362, 0.461, 22.772], [7.924, 5.399, 15.037], [5.84, 2.212, 21.013], [9.978, 0.458, 21.302], [6.169, 0.462, 22.825], [3.312, 9.212, 20.815], [0.566, 9.279, 18.248], [9.684, 4.003, 19.154], [6.544, 5.403, 16.664], [5.764, 2.266, 18.218], [0.42, 3.902, 16.996], [7.313, 9.211, 22.402], [9.786, 7.899, 19.132], [8.975, 2.062, 18.656], [4.727, 7.461, 21.298], [3.71, 2.401, 17.156], [2.752, 1.978, 18.813], [10.412, 1.482, 14.126], [7.336, 7.188, 18.547], [5.84, 5.711, 21.012], [3.311, 2.212, 20.815], [0.92, 0.458, 22.828], [3.311, 5.714, 20.816], [4.862, 7.867, 14.764], [8.61, 3.962, 22.776], [8.184, 5.304, 18.535], [2.065, 5.708, 22.403], [6.169, 3.962, 22.826], [0.59, 9.21, 21.015], [3.906, 5.632, 16.983], [7.314, 5.71, 22.403], [2.064, 2.209, 22.403], [9.645, 6.125, 14.274], [7.314, 2.21, 22.403], [0.919, 3.959, 22.831], [3.36, 3.961, 22.771], [6.649, 6.168, 13.727], [4.604, 7.405, 19.171], [8.561, 2.212, 20.818], [3.821, 9.273, 18.697], [3.752, 8.488, 16.888], [3.361, 7.462, 22.774], [9.977, 7.459, 21.303], [4.728, 3.962, 21.298], [10.065, 8.909, 14.486], [9.523, 2.072, 16.734], [1.888, 3.949, 15.652], [2.935, 6.094, 18.728], [0.589, 5.709, 21.016], [7.718, 3.599, 14.321], [2.063, 7.893, 18.701], [9.19, 5.084, 16.801], [0.589, 2.21, 21.018], [6.611, 1.995, 14.419], [4.463, 3.656, 19.198], [1.144, 9.798, 16.34], [0.921, 7.459, 22.828], [2.066, 9.208, 22.402], [9.977, 3.959, 21.304], [7.336, 0.86, 18.598], [8.61, 7.462, 22.777], [8.61, 0.46, 22.775], [3.383, 0.64, 12.449], [8.014, 9.213, 18.717], [4.729, 0.463, 21.3], [9.606, 0.315, 15.538], [5.839, 9.212, 21.012], [9.888, 0.296, 19.236], [8.561, 5.713, 20.818], [7.445, 7.613, 15.836], [4.436, 2.811, 14.341], [4.175, 5.458, 14.116], [10.115, 1.751, 9.709], [0.89, 0.947, 11.805], [2.814, 9.082, 15.047], [6.049, 2.563, 16.305], [5.873, 7.4, 16.84], [3.968, 4.017, 15.667], [7.781, 0.531, 14.958], [2.173, 10.532, 18.734], [3.7, 0.115, 15.201], [4.609, 0.662, 19.147], [7.281, 3.533, 18.642], [1.4, 5.145, 18.145], [10.631, 7.532, 13.295], [0.32, 6.04, 11.803]]}, "run_times": ["melt and quench of 2 cells with the learned potential PET-MAD, 64 runs (160 atoms): 1,976 to 4,891 s each on 4 vCPUs (AMD EPYC, Intel Xeon).", "r²SCAN relaxation, 128 runs (160 atoms): 357 to 4,882 s each on 16 vCPUs (AMD EPYC, Intel Xeon).", "HSE06 single point, 4 runs (160 atoms): 571 to 777 s each on 16 vCPUs (AMD EPYC)."]}